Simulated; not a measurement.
{"formula": "Y3MgO", "space_group": "Pm-3m", "property": "core-level shift in X-ray photoemission", "of": {"line": "O 1s", "reference": "IrO₂, in space group 136"}, "method": {"name": "r²SCAN without spin–orbit coupling, with a core electron lifted to the Fermi level on one atom in a supercell of 40 atoms, and the valence electrons relaxed (ΔSCF). Our own script subtracts the reference crystal's result", "program": "VASP 6.6.1", "known_error": "In our tests on 43 lines of metals it missed the measured shifts by 0.3 eV on average, and Pd's and Pt's in intermetallics were about 0.6 too high."}, "notes": ["A positive shift is a higher binding energy than the reference's. The initial-state part is from the level's depth in the ground state, and the screening part is positive where the hole is screened less well than in the reference. Satellites, vibrations and surfaces are left out.", "The level's depth is from the crystal's own cell, and the screening part from two runs of the supercell with the same settings, with the hole and without. There the hole's atom is a species of its own, and the others may have softer PAW files.", "The reference was calculated at its measured structure."], "structure": {"cell": {"a": 4.835}, "sites": [["Y", "3c", 0, 0.5, 0.5], ["Mg", "1a", 0, 0, 0], ["O", "1b", 0.5, 0.5, 0.5]], "relaxed_in": "r²SCAN", "starting_structure": "a calculated one from the Alexandria database"}, "values": {"binding_energy_from_the_fermi_level_eV": 531.3, "binding_energy_shift_eV": 1.3, "initial_state_part_eV": 0.75, "screening_part_eV": 0.55, "counted_from": "the Fermi level", "reference_counted_from": "the Fermi level"}, "ground_state": {"method": "r²SCAN", "program": "our DFT code", "energy_above_hull_meV_per_atom": 28, "magnetic_order": "none"}, "run_times": {"this_property": ["VASP, r²SCAN ground state with its core levels, 2 runs: 21 s (5 atoms, 864 k-points) and 61 s (6 atoms, 1,408 k-points) on 16 vCPUs.", "VASP, r²SCAN ΔSCF core-level binding energy from a ground state and a core-hole run, 2 runs: 3.4 min (40 atoms, 32 k-points) and 15 min (48 atoms, 75 k-points) on 16 vCPUs (Intel Xeon).", "Together these used 5.2 vCPU-hours.", "Its runs, timed or not, include those on its reference."]}}